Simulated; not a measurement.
{"formula": "Ti7P2S2", "space_group": "Imm2", "property": "Bader charges", "method": {"name": "r²SCAN, with Bader's analysis of the density", "program": "our DFT code", "known_error": "In our tests on over 100 crystals, our DFT code's and VASP's mean charges of an element differed by 0.01 e in the median, and by about 0.3 e at most, in perchlorates, where our DFT code's match a calculation with all the electrons."}, "notes": ["Sites are numbered by element in the order of the structure's list, and are given only where an element's atoms differ by 0.05 e or more.", "A Bader charge is not an oxidation state: in a salt it's usually smaller, and in an alloy it also counts how the atoms share the space.", "Our own script averages the atoms' charges, and gives any maximum of the density on a bond between two like atoms of a non-metal or metalloid to those atoms.", "Electrons between the atoms, as in an electride, count as an atom's unless the density has a maximum there."], "caution": "The crystal's structure or ground state is in some doubt; see the notes after the results.", "values": {"mean_charges_e": {"Ti": 1.06, "P": -1.89, "S": -1.81}, "charges_of_unlike_sites_e": {"Ti1": 1.1, "Ti2": 1.15, "Ti3": 0.88, "Ti4": 1.12, "P1": -1.82, "P2": -1.95}, "mean_basin_volumes_Å3": {"Ti": 11.6, "P": 21.0, "S": 19.1}}, "structure": {"cell": {"a": 3.337, "b": 12.59, "c": 7.675}, "sites": [["Ti", "2a", 0, 0, 0], ["Ti", "4d", 0, 0.1161, 0.405], ["Ti", "4d", 0, 0.3199, 0.628], ["Ti", "4d", 0, 0.3561, 0.2364], ["P", "2a", 0, 0, 0.6675], ["P", "2b", 0, 0.5, 0.7502], ["S", "4d", 0, 0.2389, 0.9271]], "relaxed_in": "r²SCAN", "starting_structure": "a calculated one from the Alexandria database"}, "ground_state": {"method": "r²SCAN", "program": "our DFT code", "energy_above_hull_meV_per_atom": 68, "magnetic_order": "ferromagnetic", "kind_of_order_is_decided_in_this_method": false}, "notes_on_the_results": {"notes": ["The remaining notes are on the crystal's structure and ground state.", "The magnetic order is undecided, since the lowest states are too close to rank with confidence. DFT often gives a metal weak moments that the real one lacks, so this one's may not be real."]}, "run_times": {"this_property": ["Our DFT code, r²SCAN single point with Bader charges (11 atoms, 540 k-points, spin-polarised): 46 s on 16 vCPUs (AMD EPYC)."]}}